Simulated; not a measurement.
{"formula": "Na2CaV4O12", "space_group": "P4/nbm", "property": "band gap under pressure", "method": {"name": "r²SCAN, from cells of slightly less and more volume with the shape and atoms relaxed, at 0 K", "program": "dft", "known_error": "In our tests of r²SCAN on nine mostly stiff crystals without moments, the gap's dE/d ln V was on average 1.0 eV from the measured one and its dE/dP 7 meV per GPa, though a soft crystal's error per GPa can be many times that."}, "notes": ["The remaining notes are on the crystal's structure and ground state.", "In a chromate or an alkali metal's vanadate, the gap in r²SCAN can be too wide, as four were by 15 to 23% in our tests."], "caution": "Some of these results are doubtful; see the notes after them.", "values": {"gap_slope_with_pressure_meV_per_GPa": -6.5, "gap_slope_with_log_volume_eV": 0.32, "least_direct_gap_slope_with_log_volume_eV": 0.32, "hydrostatic_bulk_modulus_GPa": 49.1}, "structure": {"origin_choice": 2, "cell": {"a": 10.351, "c": 4.943}, "sites": [["Na", "4e", 0, 0, 0], ["Ca", "2a", 0.25, 0.25, 0], ["V", "8l", 0.527, 0.25, 0.5], ["O", "8m", 0.1291, 0.8709, 0.3502], ["O", "16n", 0.0604, 0.1834, 0.2594]], "relaxed_in": "r²SCAN", "starting_structure": "a calculated one from the Materials Project"}, "ground_state": {"method": "r²SCAN", "program": "dft", "energy_above_hull_meV_per_atom": 0, "band_gap_eV": 3.25, "magnetic_order": "none"}, "notes_on_the_results": {"notes": ["With 2% less and more volume (steps of 0.02 in ln V), and the shape and atoms relaxed, the pressure changes by +1.03 and −0.93 GPa, which is a bulk modulus of 49.1 GPa. Each 1% of volume changes a by 0.28% and c by 0.43%.", "The r²SCAN gap changes by −9 meV when squeezed and by +4 meV when stretched, so dE/d ln V is 0.32 eV and dE/dP is −6.5 meV per GPa. The two sides differ, so that slope is rough.", "The gap stays direct, so the least direct gap has nearly the same slope.", "A slope of under 1 eV in the volume is within the method's error, so even its sign is unsure."]}, "run_times": {"this_property": ["r²SCAN relaxation in a fixed cell, 5 runs (38 atoms, 72 k-points): from 17 s (2 steps) to 35 s (5 steps) on 16 vCPUs (AMD EPYC), summing to 2.1 min.", "r²SCAN single point with band energies, 3 runs (38 atoms, 24 k-points, bands at 11 k-points): 11 s each on 16 vCPUs (AMD EPYC), summing to 33 s.", "Together these used 42 vCPU-minutes."]}}